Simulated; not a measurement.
{"formula": "NbCoRhZn", "space_group": "F-43m", "property": "plasma frequency and Fermi velocity", "method": {"name": "r²SCAN", "program": "The DFT code and BoltzTraP2 26.3.1", "known_error": "In our tests on 28 metals, its plasma frequencies missed the measured ones by 13% in the median and were mostly too high, most of all in the magnets Fe and FeSn, at 1.7 and 2.6 times the measured."}, "notes": ["BoltzTraP2 interpolated the bands from 432 irreducible k-points. The sums over the Fermi surface are at 300 K, without spin–orbit coupling, averaged over magnetic domains. The plasma frequency is Drude's, unscreened. All electrons are taken to have one mean free path λ, which isn't calculated. Correlations that make electrons heavier are left out.", "These are the figures of the magnetic order that is given, and can change much with that order.", "The remaining notes are on the crystal's structure and ground state.", "r²SCAN puts the magnetic metals Cr, Fe and Co too low in energy beside many of their compounds, so one that has been made can seem unstable, most of all where that element is among its competing phases.", "r²SCAN can give a metal moments that are too large, or that the real one lacks, and can choose the wrong order."], "values": {"plasma_frequency_eV": 2.43, "rms_fermi_velocity_1e5_m_per_s": 2.77, "resistivity_times_mean_free_path_1e-16_ohm_m2": 24.8}, "structure": {"cell": {"a": 6.062}, "sites": [["Nb", "4a", 0, 0, 0], ["Co", "4c", 0.25, 0.25, 0.25], ["Rh", "4d", 0.75, 0.75, 0.75], ["Zn", "4b", 0.5, 0.5, 0.5]], "relaxed_in": "r²SCAN", "starting_structure": "a calculated one from the Open Quantum Materials Database"}, "ground_state": {"method": "r²SCAN", "program": "dft", "energy_above_hull_meV_per_atom": 25, "magnetic_order": "antiferromagnetic"}, "notes_on_the_results": {"notes": ["On their own k-mesh, these sums have 0.41 states per eV and atom at the Fermi level."]}, "run_times": {"this_property": ["r²SCAN single point with band energies, 5 runs (8 atoms, 768 k-points, spin-polarised): from 21 s (bands at 75 k-points) to 52 s (bands at 432 k-points) on 16 vCPUs, summing to 2.6 min.", "BoltzTraP2, band interpolation and Boltzmann transport, 3 runs (8 atoms, 12 bands): from 3 s (75 irreducible k-points) to 6 s (432 irreducible k-points) on 4 vCPUs (AMD EPYC), summing to 14 s.", "Together these used 43 vCPU-minutes."]}}